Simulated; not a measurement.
{"formula": "Co3(P2O7)2", "space_group": "P-1", "property": "orbital make-up of the electronic states", "method": {"name": "r²SCAN+U (U = 2.3 eV on Co), with Löwdin's projections of the states", "program": "our DFT code", "known_error": "In our tests on eleven compounds of Cr to Ni, VASP's U, which acts on other orbitals than our DFT code's, gave the d states 1 to 9 points more of the valence edge, in one made the lowest empty state another band's, and moved the d states' centre up by up to 0.4 eV and the anion's p down by up to 0.6 in the five where those were compared, while another choice of orbitals often changes a share by 10 to 60% of itself."}, "notes": ["Our DFT code projects the states on free atoms' orbitals, made orthogonal by Löwdin's method, and our own script averages over energy, so counts and shares are approximate.", "A shell's centre is the mean energy of the middle 80% of its filled states, over all its element's atoms, and its marks are the means around their 10% and 90% points. Its count includes its share of the bonds, so a formally empty shell has one too.", "What a shell has below the lowest energy that is counted, as in the 2s bands of N, O and F, is left out, so its count can be short.", "Energies are from the valence-band top, and states are counted down to −12 eV. A shell may have gaps between its marks, so its centre is a mean and needn't be a level. Weight in a distant band can pull a mark far out, and the centre too.", "The U lowers the filled states of the shell that it acts on and raises the empty ones, so these figures depend on its size.", "The shares of the highest filled and the lowest empty state are means over any states that are degenerate with them. Those within 0.3 eV can differ, since a flatter band nearby can outweigh that state.", "The rest of the states lies in shells that aren't named, such as most elements' outer s, or in no orbital, as between the atoms. Most metals' empty p shells aren't projected on, so their neighbours' counts and shares take in part of that weight.", "The remaining notes are on the crystal's structure and ground state.", "In our tests on oxides, the gap in r²SCAN with a U missed measured ones by 0.5 eV on average, and was about as often too wide as too narrow.", "r²SCAN+U can choose the wrong magnetic order, or give one to a crystal that really has none."], "caution": "The crystal's structure or ground state is in some doubt; see the notes after the results.", "structure": {"cell": {"a": 5.601, "b": 6.883, "c": 7.301, "alpha": 97.9, "beta": 91.11, "gamma": 108.39}, "sites": [["Co", "1a", 0, 0, 0], ["Co", "2i", 0.3549, 0.5226, 0.3261], ["P", "2i", 0.0753, 0.3005, 0.6801], ["P", "2i", 0.3586, 0.6964, 0.9313], ["O", "2i", 0.0126, 0.097, 0.7457], ["O", "2i", 0.144, 0.6621, 0.4236], ["O", "2i", 0.1518, 0.4742, 0.8585], ["O", "2i", 0.2374, 0.855, 0.903], ["O", "2i", 0.3033, 0.3573, 0.5559], ["O", "2i", 0.408, 0.2904, 0.1844], ["O", "2i", 0.4304, 0.6884, 0.1297]], "relaxed_in": "r²SCAN+U (U = 2.3 eV on Co)", "starting_structure": "a calculated one from the Materials Project"}, "values": {"filled_shells": {"Co 3d": {"electrons_per_atom": 6.9, "centre_eV": -4.35, "lower_mark_eV": -7.7, "upper_mark_eV": -0.9}, "P 3p": {"electrons_per_atom": 1.1, "centre_eV": -6.01, "lower_mark_eV": -9.8, "upper_mark_eV": -2.5}, "O 2p": {"electrons_per_atom": 5.0, "centre_eV": -3.65, "lower_mark_eV": -7.7, "upper_mark_eV": -1.1}}, "shares_within_0.3_eV_of_the_valence_band_top_percent": {"Co 3d": 61, "O 2p": 36, "P 3p": 1, "the rest": 2}, "shares_within_0.3_eV_of_the_conduction_band_bottom_percent": {"Co 3d": 78, "O 2p": 19, "P 3p": 1, "the rest": 2}, "shares_of_the_highest_filled_state_percent": {"Co 3d": 66, "O 2p": 32, "P 3p": 1, "the rest": 1}, "shares_of_the_lowest_empty_state_percent": {"Co 3d": 80, "O 2p": 18, "P 3p": 1, "the rest": 1}}, "ground_state": {"method": "r²SCAN+U", "program": "our DFT code", "energy_above_hull_meV_per_atom": 87, "magnetic_order": "antiferromagnetic", "kind_of_order_is_decided_in_this_method": false}, "notes_on_the_results": {"notes": ["The remaining notes are on the crystal's structure and ground state.", "The crystal's relaxation began in space group P1 with 42 atoms in the primitive cell, and ended within 0.03 Å of the higher symmetry of space group P-1.", "Another structure of this formula, one from the Materials Project in space group P2_1/c, lies 46 meV per atom below the crystal.", "The electrons with a U may settle in several states, and this is the lowest that a search found in this cell."]}, "run_times": {"this_property": ["Our DFT code, r²SCAN+U single point with density of states (84 atoms, 48 k-points, 245-point k-mesh for the density of states, spin-polarised): 30 min on 32 vCPUs (Intel Xeon)."]}}